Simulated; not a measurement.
{"formula": "BaCaBe2(BO3)2F2", "space_group": "P-3c1", "property": "band gap", "method": {"name": "HSE06, without phonons or spin–orbit coupling, but for the values that name the coupling", "program": "dft"}, "values": {"band_gap_eV": 7.87, "gap_type": "indirect", "valence_top_at": "M", "conduction_bottom_at": "Γ", "least_direct_gap_eV": 7.99, "least_direct_gap_at": "Γ", "band_gap_with_spin_orbit_eV": 7.88}, "structure": {"cell": {"a": 4.69, "c": 16.041}, "sites": [["Ba", "2a", 0, 0, 0.25], ["Ca", "2b", 0, 0, 0], ["Be", "4d", "1/3", "2/3", 0.1226], ["B", "4d", "1/3", "2/3", 0.4024], ["O", "12g", 0.024, 0.3922, 0.4038], ["F", "4d", "1/3", "2/3", 0.2231]], "relaxed_in": "r²SCAN", "starting_structure": "a calculated one from the Open Quantum Materials Database"}, "ground_state": {"method": "r²SCAN", "program": "dft", "energy_above_hull_meV_per_atom": 0, "band_gap_eV": 6.71, "magnetic_order": "none"}, "notes_on_the_results": {"notes": ["The gap with spin–orbit coupling is HSE06's, plus the 0.01 eV that the coupling adds to the gap in r²SCAN on this structure."], "on_the_method": {"known_error": "In our tests on 19 crystals other than halides to which it gave over 6 eV, HSE06 missed the measured gap, mostly an edge of absorption, by 0.65 eV on average, and was usually too narrow."}}, "run_times": {"this_property": ["HSE06 single point with band energies (28 atoms, 36 k-points, bands at 3 k-points): 44 s on 16 vCPUs (Intel Xeon).", "r²SCAN+SOC single point with band energies (28 atoms, 36 k-points, with a search for the band edges over many further k-points): 23 s on 16 vCPUs (Intel Xeon).", "Together these used 18 vCPU-minutes.", "Of these, the runs added for a study of the band edges with spin–orbit coupling (methods run: r²SCAN+SOC) used 6.1 vCPU-minutes.", "A calculation may also rest on runs that weren't added for it."]}}